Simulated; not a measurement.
{"formula": "NaGaS3", "space_group": "P2_1", "property": "Bader charges", "method": {"name": "r²SCAN, with Bader's analysis of the density", "program": "our DFT code", "known_error": "In our tests on over 100 crystals, our DFT code's and VASP's mean charges of an element differed by 0.01 e in the median, and by about 0.3 e at most, in perchlorates, where our DFT code's match a calculation with all the electrons."}, "notes": ["Sites are numbered by element in the order of the structure's list, and are given only where an element's atoms differ by 0.05 e or more.", "A Bader charge is not an oxidation state: in a salt it's usually smaller, and in an alloy it also counts how the atoms share the space.", "Our own script averages the atoms' charges, and gives any maximum of the density on a bond between two like atoms of a non-metal or metalloid to those atoms.", "The remaining notes are on the crystal's structure and ground state.", "The gap in r²SCAN is typically 20 to 30% too narrow, by our tests."], "values": {"mean_charges_e": {"Na": 0.87, "Ga": 1.29, "S": -0.72}, "charges_of_unlike_sites_e": {"S1": -0.54, "S2": -0.58, "S3": -1.04}, "mean_basin_volumes_Å3": {"Na": 9.9, "Ga": 13.5, "S": 30.7}}, "structure": {"cell": {"a": 4.927, "b": 6.56, "c": 7.477, "beta": 107.22}, "sites": [["Na", "2a", 0.2259, 0, 0.3028], ["Ga", "2a", 0.4294, 0.0501, 0.8533], ["S", "2a", 0.0166, 0.8876, 0.6784], ["S", "2a", 0.3219, 0.5856, 0.3641], ["S", "2a", 0.3319, 0.3877, 0.8825]], "relaxed_in": "r²SCAN", "starting_structure": "a calculated one from the Alexandria database"}, "ground_state": {"method": "r²SCAN", "program": "our DFT code", "energy_above_hull_meV_per_atom": 68, "magnetic_order": "none"}, "run_times": {"this_property": ["Our DFT code, r²SCAN single point with Bader charges (10 atoms, 162 k-points): 13 s on 4 vCPUs (AMD EPYC)."]}}